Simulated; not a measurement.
{"formula": "BaBi2F11", "space_group": "Ibam", "property": "Bader charges", "method": {"name": "r²SCAN, with Bader's analysis of the density", "program": "our DFT code", "known_error": "In our tests on over 100 crystals, our DFT code's and VASP's mean charges of an element differed by 0.01 e in the median, and by about 0.3 e at most, in perchlorates, where our DFT code's match a calculation with all the electrons."}, "notes": ["A Bader charge is not an oxidation state: in a salt it's usually smaller, and in an alloy it also counts how the atoms share the space.", "Our own script averages the atoms' charges, and gives any maximum of the density on a bond between two like atoms of a non-metal or metalloid to those atoms.", "Electrons between the atoms, as in an electride, count as an atom's unless the density has a maximum there.", "The values leave out spin–orbit coupling."], "caution": "The crystal's structure or ground state is in some doubt; see the notes after the results.", "values": {"mean_charges_e": {"Ba": 1.8, "Bi": 2.82, "F": -0.68}, "mean_basin_volumes_Å3": {"Ba": 24.3, "Bi": 12.7, "F": 16.1}}, "structure": {"cell": {"a": 8.147, "b": 10.516, "c": 12.142}, "sites": [["Ba", "4a", 0, 0, 0.25], ["Bi", "8j", 0.1359, 0.3202, 0], ["F", "4d", 0.5, 0, 0], ["F", "8j", 0.1338, 0.7178, 0], ["F", "16k", 0.1002, 0.1935, 0.1273], ["F", "16k", 0.2435, 0.0755, 0.3808]], "relaxed_in": "r²SCAN", "starting_structure": "a calculated one from the Alexandria database"}, "ground_state": {"method": "r²SCAN", "program": "our DFT code", "energy_above_hull_meV_per_atom": 83, "magnetic_order": "none"}, "notes_on_the_results": {"notes": ["The basins leave out 13% of the cell, where the density is under 0.001 electrons per bohr³.", "The remaining notes are on the crystal's structure and ground state.", "The ground state's Fermi level lies about 0.6 eV above a gap of about 1.7 eV, with 2 electrons between them for every 28 atoms.", "By the formula's charges, its Bi has a partly filled s shell, so in the real crystal those ions may split into two valences and open a gap. In our tests BaBiO₃, SrBiO₃ and BiO₂ were metals with one Bi site, but had gaps in lower forms with two."]}, "run_times": {"this_property": ["Our DFT code, r²SCAN single point with Bader charges (28 atoms, 192 k-points): 23 s on 16 vCPUs (AMD EPYC)."]}}